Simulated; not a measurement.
{"formula": "Sr6Sc2Al4O15", "space_group": "C2", "property": "doping limits", "method": {"name": "r²SCAN supercells of the charged native defects, at one k-point, corrected for their size, and set against HSE06's band edges", "program": "VASP 6.6.1, with our DFT code for the band edges and the permittivity, and pydefect 0.10.1 for the correction", "known_error": "Where two crystals' limits differed by 0.75 eV or more, the one with the lower value had reached the higher measured carrier density in 26 of 26 p-type pairs, mostly against three oxides, and 36 of 47 n-type ones, and in wide gaps the limits can be too hopeful by 0.7 eV or more."}, "notes": ["A limit is the Fermi level at which the first of these native defects costs nothing, and says nothing of whether a dopant dissolves or is shallow.", "The remaining notes are on the crystal's structure and ground state.", "The gap in r²SCAN is typically 20 to 30% too narrow, by our tests."], "caution": "Some of these results are doubtful; see the notes after them.", "values": {"host_band_gap_eV": 5.78, "p_type_limit_above_valence_band_eV": 1.17, "n_type_limit_below_conduction_band_eV": 0.71, "growth_for_these_limits": "the best for each doping"}, "structure": {"cell": {"a": 17.215, "b": 5.626, "c": 7.559, "beta": 91.33}, "sites": [["Sr", "2a", 0, 0, 0], ["Sr", "2b", 0, 0.9401, 0.5], ["Sr", "4c", 0.1621, 0.5464, 0.9722], ["Sr", "4c", 0.1736, 0.5268, 0.4983], ["Sc", "4c", 0.1583, 0.0263, 0.2489], ["Al", "4c", 0.0153, 0.5007, 0.2283], ["Al", "4c", 0.1923, 0.0352, 0.7552], ["O", "2a", 0, 0.4846, 0], ["O", "4c", 0.0549, 0.2225, 0.2779], ["O", "4c", 0.0707, 0.6064, 0.6894], ["O", "4c", 0.0874, 0.7222, 0.2537], ["O", "4c", 0.1401, 0.03, 0.9535], ["O", "4c", 0.1616, 0.0296, 0.5303], ["O", "4c", 0.2383, 0.3012, 0.2278], ["O", "4c", 0.2472, 0.3006, 0.7664]], "relaxed_in": "r²SCAN", "starting_structure": "a guess, made by putting other elements into another crystal's structure, and relaxing or resizing it with learned potentials"}, "ground_state": {"method": "r²SCAN", "program": "our DFT code", "energy_above_hull_meV_per_atom": 0, "magnetic_order": "none"}, "notes_on_the_results": {"notes": ["The limits are from vacancies of Sr, Sc, Al and O; interstitial Sr, Sc, Al and O; the antisites O on Sr, O on Sc, O on Al, Sr on O, Sc on O, Sc on Sr, Al on O, Al on Sr and Sr on Sc. Of the sites of Sr and O, only three each were calculated. Net charges are in brackets, with any spin. With its electrons paired, each is taken at its usual charges, or, if it has none, at growing charges of both signs, up to one that is too great for it, and beyond 4 only as far as its ions' full charges lead. Unpaired electrons are tried where one of those states has a level for them. A listed state needn't be the defect's stable one anywhere in the gap, and at a high charge may include carriers that the host traps beside it. The supercell has 108 atoms, and its images lie 11.7 Å apart. There, at one mean-value k-point, away from Γ, VASP relaxed 182 defect structures with PBEsol, and then, with r²SCAN, each defect's best at each charge that it held. A relaxation stops, often at its first step in the second functional, once it is predicted to gain under 4 meV more in the first or 8 meV in the second, and that gain is counted. One that runs out of steps may have up to 50 meV left. The size correction (after Kumagai and Oba) uses a static permittivity of 13.2 to 18.2 by axis.", "Aligned by the mean electrostatic potential, HSE06's valence-band top lies 0.77 eV below r²SCAN's, and its conduction-band bottom 0.20 eV above r²SCAN's, whose gap is 4.81 eV with the supercell's settings. The chemical potentials are bounded by the crystal's competing phases, calculated in our DFT code with r²SCAN at 0 K, and by O₂ at 1000 K and 1 bar, with free energies from CODATA and the NIST-JANAF tables. Any lower form of its own formula is ignored.", "p-type limit: 1.17 eV, counted from the valence-band top into the gap. With the Fermi level there, the O vacancy (2+) costs nothing. This is in the growth that favours p-type doping most, with chemical potentials, counted from the elements at 0 K, of −4.85 eV for Sr, −8.38 eV for Sc, −7.09 eV for Al and −1.10 eV for O, in equilibrium with O₂ gas at 1000 K and 1 bar, solid Sr₁₀Al₆O₁₉ from the Materials Project and solid SrO from the Materials Project.", "In that growth, with the Fermi level at the valence-band top, the formation energies, in the order in which the donors would pin it, are −2.34 eV for the O vacancy (2+), −2.72 eV for Sr on O (4+), −1.99 eV for interstitial Sc (3+), −1.80 eV for interstitial Al (3+), −2.87 eV for Al on O (5+), −0.99 eV for interstitial Sr (2+), −2.08 eV for Sc on O (5+), −0.10 eV for Sc on Sr (+), 0.38 eV for Sc on O (4+, spin 1/2), 0.45 eV for Al on O (4+, spin 1/2), 1.57 eV for Sr on O (3+, spin 1/2), 2.23 eV for O on Al (3+), 3.21 eV for Al on O (3+), 3.91 eV for Sc on O (3+), 2.68 eV for O on Al (2+, spin 1/2), 2.70 eV for interstitial Sc (2+, spin 1/2), 1.41 eV for Al on Sr (+), 3.19 eV for interstitial Al (2+, spin 1/2), 1.86 eV for the O vacancy (+, spin 1/2), 4.11 eV for Sr on O (2+), 4.33 eV for O on Sc (2+, spin 3/2), 7.38 eV for Al on O (2+, spin 1/2), 8.16 eV for Sc on O (2+, spin 1/2), 4.21 eV for O on Al (+, spin 1), 4.91 eV for O on Sc (+, spin 1), 5.29 eV for O on Sr (+, spin 1/2), 11.55 eV for Al on O (+) and 13.39 eV for Sc on O (+). For a lower form of O on Al (3+) there is only a rough estimate from PBEsol, by which it would pin the Fermi level later. Around the O vacancy (2+), one O atom nearby moves 1.1 Å towards the site, and then has 2 Al at 1.80 to 1.88 Å and 2 Sr at 2.50 to 2.66 Å, while one other O atom moves 1.1 Å towards the site.", "n-type limit: 0.71 eV, counted from the conduction-band bottom into the gap. With the Fermi level there, interstitial O (2−) costs nothing. This is in the growth that favours n-type doping most, with chemical potentials, counted from the elements at 0 K, of −0.30 eV for Sr, −1.48 eV for Sc, −0.30 eV for Al and −5.65 eV for O, in equilibrium with solid Sr₂ScAlO₅ (structure by analogy), solid SrO from the Materials Project and solid SrAl₂ from the Materials Project. The limit depends on how stable solid Sr₂ScAlO₅ really is, for which only a predicted structure was used.", "In that growth, with the Fermi level at the conduction-band bottom, the formation energies, in the order in which the acceptors would pin it, are −1.41 eV for interstitial O (2−), −0.91 eV for the Sc vacancy (3−), −0.92 eV for O on Sr (4−), −1.14 eV for O on Sc (5−), −0.19 eV for Sr on Sc (−), −0.52 eV for the Al vacancy (3−), −0.32 eV for the Sr vacancy (2−), −0.11 eV for O on Al (5−), 2.27 eV for O on Sc (4−, spin 1/2), 3.34 eV for O on Al (4−, spin 1/2), 2.53 eV for O on Sr (3−, spin 1/2), 3.47 eV for Al on O (3−), 6.17 eV for Sr on O (4−), 3.12 eV for the Sc vacancy (2−, spin 1/2), 3.21 eV for the Al vacancy (2−, spin 1/2), 5.13 eV for Sr on O (3−, spin 1/2), 3.48 eV for Al on O (2−, spin 1/2), 5.25 eV for O on Sc (3−), 5.68 eV for O on Al (3−), 6.86 eV for Sc on O (3−), 2.48 eV for interstitial O (−, spin 1/2), 5.15 eV for Sr on O (2−), 5.49 eV for O on Sr (2−), 6.68 eV for Sc on O (2−, spin 1/2), 4.04 eV for Al on O (−), 8.64 eV for O on Al (2−, spin 1/2), 9.20 eV for O on Sc (2−, spin 1/2), 6.92 eV for Sc on O (−, spin 1), 9.83 eV for O on Sr (−, spin 1/2), 12.74 eV for O on Al (−) and 12.87 eV for O on Sc (−). Where a defect costs more at a greater charge, by these energies it never takes that charge with the Fermi level in the gap. For a lower form of O on Al (5−) and a lower form of Sc on O (3−) there is only a rough estimate from PBEsol, by which each would pin the Fermi level later. Interstitial O (2−) has 2 Al at 1.94 to 1.98 Å and 4 Sr at 2.61 to 2.81 Å.", "HSE06 often falls short in a gap this wide. DD-RSH-CAM, a hybrid whose exact exchange follows the crystal's screening in r²SCAN, puts the band edges 7.5 eV apart, by our DFT code and without spin–orbit coupling. In oxides that is often 0.5 eV or more too wide. With its edges in place of HSE06's, the same defects would give a p-type limit of 2.37 eV and an n-type limit of 1.19 eV. In our tests on four oxides and nitrides, published n-type limits lay within about 0.2 eV of DD-RSH-CAM's, and three p-type ones between the two hybrids'.", "O on Sr (2+), O on Sc (3+) and the Sr vacancy (−) are left out, since each doesn't hold that charge here, and takes electrons from the valence band or from distant atoms. Sr on O (−) and Sr on O (5−) are left out, since each doesn't hold that charge here, and gives electrons to the conduction band or to distant atoms. Whether a defect holds a charge was tested only in PBEsol or r²SCAN, so a state that is left out might be held with the Fermi level between r²SCAN's band edge and HSE06's. A hole or an electron in a wide orbital that is made of a band's own states is taken to move with that band's edge from r²SCAN to HSE06. The formation energies above include that change, which is 0.77 eV for O on Sr (+, spin 1/2)."]}, "run_times": {"this_property": ["Our DFT code, r²SCAN single point (27 atoms, 24 k-points): 25 s on 4 vCPUs (Intel Xeon).", "Our DFT code, HSE06 single point with band energies (27 atoms, 15 k-points, bands at 2 k-points): 97 s on 16 vCPUs (Intel Xeon).", "Our DFT code, r²SCAN single point with band energies (27 atoms, 50 k-points, bands at 4 k-points): 13 s on 16 vCPUs (Intel Xeon).", "Our DFT code, r²SCAN DFPT Γ-point phonons, permittivity and Born charges with their ground state (27 atoms, 24 k-points, further k-points of its own for the field's response): 82 s on 16 vCPUs (Intel Xeon).", "pydefect, finite-size charge corrections, 245 runs: 2 to 4 s each on 4 vCPUs, summing to 9.7 min.", "Our DFT code, r²SCAN DFPT permittivity and Born charges with their ground state (27 atoms, 24 k-points, further k-points of its own for the field's response): 16 s on 16 vCPUs (AMD EPYC).", "Our DFT code, RPA@r²SCAN dielectric matrix at one q-point with its ground state (27 atoms, 3 k-points, 1,527 empty bands, 150 eV screening cutoff): 4.3 min on 16 vCPUs (Intel Xeon).", "Our DFT code, DD-RSH-CAM single point (27 atoms, 15 k-points): 3.4 min on 16 vCPUs (Intel Xeon).", "Our DFT code, DD-RSH-CAM's screened stand-in single point with band energies (27 atoms, 15 k-points, bands at 2 k-points): 93 s on 16 vCPUs (Intel Xeon).", "Its runs, timed or not, include those on the perfect crystal, and any on an element, but not those behind its hull of competing phases."]}}